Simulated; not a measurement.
{"formula": "CaGe2VO7", "space_group": "C2", "property": "Bader charges", "method": {"name": "r²SCAN+U (U = 1 eV on V), with Bader's analysis of the density", "program": "our DFT code", "known_error": "In our tests on over 100 crystals, our DFT code's and VASP's mean charges of an element differed by 0.01 e in the median, and by about 0.3 e at most, in perchlorates, where our DFT code's match a calculation with all the electrons."}, "notes": ["Sites are numbered by element in the order of the structure's list, and are given only where an element's atoms differ by 0.05 e or more.", "A Bader charge is not an oxidation state: in a salt it's usually smaller, and in an alloy it also counts how the atoms share the space.", "Our own script averages the atoms' charges, and gives any maximum of the density on a bond between two like atoms of a non-metal or metalloid to those atoms.", "The remaining notes are on the crystal's structure and ground state.", "r²SCAN+U can choose the wrong magnetic order, or give one to a crystal that really has none.", "A U can give moments to a compound with one d electron that really has none, as it does the metal SrVO₃, and VO₂, whose ions really pair."], "structure": {"cell": {"a": 6.785, "b": 8.43, "c": 4.732, "beta": 99.27}, "sites": [["Ca", "2a", 0, 0, 0], ["Ge", "4c", 0.2238, 0.274, 0.4265], ["V", "2a", 0, 0.5997, 0], ["O", "2b", 0, 0.1833, 0.5], ["O", "4c", 0.1105, 0.7839, 0.257], ["O", "4c", 0.177, 0.4488, 0.2334], ["O", "4c", 0.2104, 0.6221, 0.7995]], "relaxed_in": "r²SCAN+U (U = 1 eV on V)", "starting_structure": "a calculated one from the Alexandria database"}, "values": {"mean_charges_e": {"Ca": 1.63, "Ge": 2.49, "V": 2.29, "O": -1.27}, "charges_of_unlike_sites_e": {"O1": -1.33, "O2": -1.29, "O3": -1.28, "O4": -1.22}, "mean_basin_volumes_Å3": {"Ca": 11.8, "Ge": 7.7, "V": 7.1, "O": 14.2}}, "ground_state": {"method": "r²SCAN+U", "program": "our DFT code", "energy_above_hull_meV_per_atom": 63, "magnetic_order": "ferromagnetic"}, "run_times": {"this_property": ["Our DFT code, r²SCAN+U single point with Bader charges (11 atoms, 384 k-points, spin-polarised): 60 s on 16 vCPUs (AMD EPYC)."]}}